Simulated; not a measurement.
{"formula": "Bi2ZnTiO6", "space_group": "P4mm", "property": "electric field gradients and quadrupole couplings", "method": {"name": "r²SCAN", "program": "dft", "known_error": "In our tests on 74 crystals, 83 quadrupole couplings of various elements lay typically 10% from the measured ones, and within 25% four times in five, though small ones can be far off."}, "notes": ["The gradients are for atoms at rest. Vzz is the tensor's principal value of largest size. A coupling is the size of eQVzz/h, for the isotope's tabulated quadrupole moment Q (Stone, IAEA, INDC(NDS)-0833, 2021, and for Bi arXiv:2503.19488). A site's number counts its element's sites in the structure's order. The gradients are calculated with harder PAW data than usual, which can change the gradients at elements other than Bi by about a tenth.", "Spin–orbit coupling is left out, which can move the gradients at and beside Bi. In our tests it moved some heavy elements' by next to nothing, and Bi's in Bi₂Se₃ by over half.", "The remaining notes are on the crystal's structure and ground state.", "The gap in r²SCAN is typically 20 to 30% too narrow, by our tests.", "With spin–orbit coupling a gap in r²SCAN is usually too narrow, so it needn't be nearer the real one than the gap without."], "caution": "Some of these results are doubtful; see the notes after them.", "values": {"sites": {"Bi": {"Vzz_1e21_V_per_m2": 20.1, "asymmetry": 0.99, "isotope": "209Bi", "quadrupole_coupling_size_MHz": 205, "highest_NQR_line_MHz": 31.3}, "Zn": {"Vzz_1e21_V_per_m2": -6.69, "asymmetry": 0.0, "isotope": "67Zn", "quadrupole_coupling_size_MHz": 19.7, "highest_NQR_line_MHz": 5.92}, "Ti": {"Vzz_1e21_V_per_m2": 0.52, "asymmetry": 0.0, "isotope": "49Ti", "quadrupole_coupling_size_MHz": 3.12, "highest_NQR_line_MHz": 0.668}, "O1": {"Vzz_1e21_V_per_m2": 0.76, "asymmetry": 0.0, "isotope": "17O", "quadrupole_coupling_size_MHz": 0.472, "highest_NQR_line_MHz": 0.142}, "O2": {"Vzz_1e21_V_per_m2": -1.72, "asymmetry": 0.0, "isotope": "17O", "quadrupole_coupling_size_MHz": 1.07, "highest_NQR_line_MHz": 0.32}, "O3": {"Vzz_1e21_V_per_m2": -1.58, "asymmetry": 0.36, "isotope": "17O", "quadrupole_coupling_size_MHz": 0.98, "highest_NQR_line_MHz": 0.287}}}, "structure": {"cell": {"a": 5.257, "c": 4.869}, "sites": [["Bi", "2c", 0.5, 0, 0], ["Zn", "1a", 0, 0, 0.4471], ["Ti", "1b", 0.5, 0.5, 0.4179], ["O", "1a", 0, 0, 0.8335], ["O", "1b", 0.5, 0.5, 0.7812], ["O", "4d", 0.257, 0.257, 0.2765]], "relaxed_in": "r²SCAN", "starting_structure": "a calculated one from the Alexandria database"}, "ground_state": {"method": "r²SCAN", "program": "dft", "energy_above_hull_meV_per_atom": 60, "magnetic_order": "none"}, "notes_on_the_results": {"notes": ["By Löwdin's projections, Bi's p orbital along the axis of Vzz holds 0.50 electrons, and the two across it 0.57 each on average. These counts move charge from anions to cations, so they compare only between sites with like neighbours, and to about 0.03 electron. In our tests an imbalance of under 0.2 electron followed the gradient poorly.", "Where the asymmetry is near 1, Vzz's sign and axis say little.", "The remaining notes are on the crystal's structure and ground state.", "Another structure of this formula, one from the Materials Project in space group Cm, lies 25 meV per atom below the crystal."]}, "run_times": {"this_property": ["r²SCAN single point with electric field gradients (10 atoms, 288 k-points, 800 eV cutoff): 37 s on 4 vCPUs (Intel Xeon).", "r²SCAN single point (10 atoms, 288 k-points): 19 s on 4 vCPUs (Intel Xeon).", "Together these used 3.7 vCPU-minutes."]}}